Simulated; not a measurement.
{"formula": "BaMgAu2", "space_group": "R-3m", "property": "plasma frequency and Fermi velocity", "method": {"name": "r²SCAN", "program": "The DFT code and BoltzTraP2 26.3.1", "known_error": "In our tests on 28 metals, its plasma frequencies missed the measured ones by 13% in the median and were mostly too high, most of all in the magnets Fe and FeSn, at 1.7 and 2.6 times the measured."}, "notes": ["BoltzTraP2 interpolated the bands from 550 irreducible k-points. The sums over the Fermi surface are at 300 K, without spin–orbit coupling. The plasma frequency is Drude's, unscreened. All electrons are taken to have one mean free path λ, which isn't calculated. Correlations that make electrons heavier are left out."], "caution": "The crystal's structure or ground state is in some doubt; see the notes after the results.", "structure": {"cell": {"a": 4.718, "c": 16.782}, "sites": [["Ba", "3a", 0, 0, 0], ["Mg", "3b", 0, 0, 0.5], ["Au", "6c", 0, 0, 0.2023]], "relaxed_in": "r²SCAN", "starting_structure": "a calculated one from the Alexandria database"}, "values": {"plasma_frequency_eV": 4.84, "rms_fermi_velocity_1e5_m_per_s": 6.9, "resistivity_times_mean_free_path_1e-16_ohm_m2": 15.7, "lowest_plasma_frequency_eV": 3.47, "highest_plasma_frequency_eV": 5.4, "resistivity_times_mean_free_path_along_best_axis_1e-16_ohm_m2": 13.5, "resistivity_times_mean_free_path_along_worst_axis_1e-16_ohm_m2": 23.7}, "ground_state": {"method": "r²SCAN", "program": "dft", "energy_above_hull_meV_per_atom": 18, "magnetic_order": "none"}, "notes_on_the_results": {"notes": ["The plasma frequency is 5.40 eV in the ab plane and 3.47 along c, with a root mean square of 4.84. On their own k-mesh, these sums have 0.51 states per eV and atom at the Fermi level.", "The resistivity times λ is 13.5 × 10⁻¹⁶ Ω m² in the ab plane and 23.7 along c, with a harmonic mean of 15.7.", "The remaining notes are on the crystal's structure and ground state.", "The crystal lies 18 meV per atom above another structure of this formula, one built by analogy with a form of BaAu₂Cd, in space group Pnma."]}, "run_times": {"this_property": ["r²SCAN single point with band energies, 4 runs (4 atoms, 500 k-points): from 11 s (bands at 80 k-points) to 20 s (bands at 320 k-points) on 4 vCPUs (AMD EPYC), summing to 60 s.", "r²SCAN single point with band energies (4 atoms, 500 k-points, bands at 550 k-points): 8 s on 16 vCPUs (AMD EPYC).", "BoltzTraP2, band interpolation and Boltzmann transport, 3 runs (4 atoms, 2 bands): from 5 s (80 irreducible k-points) to 7 s (550 irreducible k-points) on 4 vCPUs (AMD EPYC), summing to 17 s.", "Together these used 7.3 vCPU-minutes."]}}